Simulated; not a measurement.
{"formula": "BiCu3O2(SeO3)2I", "space_group": "Pmmn", "property": "band gap", "method": {"name": "HSE06, without phonons or spin–orbit coupling, but for the values that name the coupling", "program": "dft", "known_error": "In our tests on nine magnetic oxides of copper, HSE06's gap was always wider than the measured one, by 1.4 eV on average."}, "notes": ["The least direct gap is taken within one spin.", "That is with the moments along c, and is only an estimate, since a magnet's band edges may be other states in the two methods.", "Coordinates of k are in the reciprocal axes of the conventional cell.", "The remaining notes are on the crystal's structure and ground state.", "r²SCAN+rVV10 can choose the wrong magnetic order, or give one to a crystal that really has none."], "caution": "The crystal's structure or ground state is in some doubt; see the notes after the results.", "structure": {"origin_choice": 2, "cell": {"a": 6.362, "b": 9.709, "c": 7.303}, "sites": [["Bi", "2a", 0.25, 0.25, 0.2436], ["Cu", "2a", 0.25, 0.25, 0.7948], ["Cu", "4c", 0, 0, 0], ["Se", "4e", 0.25, 0.5554, 0.6119], ["I", "2b", 0.25, 0.75, 0.166], ["O", "4e", 0.25, 0.1138, 0.9918], ["O", "4e", 0.25, 0.1176, 0.5915], ["O", "8g", 0.0404, 0.5833, 0.7558]], "relaxed_in": "r²SCAN+rVV10", "starting_structure": "a calculated one from the Materials Project"}, "values": {"band_gap_eV": 2.44, "gap_type": "indirect", "valence_top_at": "Γ", "conduction_bottom_at": "zone-boundary point k = (0, 0, 0.5)", "least_direct_gap_eV": 2.61, "least_direct_gap_at": "Γ", "band_gap_with_spin_orbit_eV": 2.35, "sizes_of_the_largest_moments_within_atomic_spheres_μB": {"Cu": 0.75, "O": 0.2}}, "ground_state": {"method": "r²SCAN+rVV10", "program": "dft", "energy_above_hull_meV_per_atom": 0, "band_gap_eV": 0.6, "band_gap_with_spin_orbit_eV": 0.52, "magnetic_order": "ferromagnetic", "kind_of_order_is_decided_in_this_method": false}, "notes_on_the_results": {"notes": ["Both edges belong to the minority spin.", "The gap with spin–orbit coupling is HSE06's, less the 0.09 eV that the coupling takes from the gap in r²SCAN+rVV10 on this structure.", "The coupling changes the ground state's gap by at most a third, and on average narrows its direct gaps by under a third of the least one, so the bands are taken not to be inverted by it.", "The remaining notes are on the crystal's structure and ground state.", "The magnetic order is undecided, since the lowest states are too close to rank with confidence.", "The gap depends on the order: in r²SCAN+rVV10 and on the same k-points, another state, with opposed spins and no net moment, has a gap that is 0.09 eV wider.", "The ground state's band edges weren't searched for again with spin–orbit coupling, so its gap with that may be too wide."]}, "run_times": {"this_property": ["HSE06 single point with band energies (30 atoms, 24 k-points, bands at 6 k-points, spin-polarised): 80 s on 32 vCPUs (AMD EPYC)."]}}